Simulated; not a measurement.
{"formula": "C8H12N2O4S2Zn", "space_group": "P2_1", "property": "band gap under pressure", "method": {"name": "r²SCAN+rVV10, from cells of slightly less and more volume with the shape and atoms relaxed, at 0 K", "program": "dft", "known_error": "In our tests of r²SCAN on nine mostly stiff crystals without moments, the gap's dE/d ln V was on average 1.0 eV from the measured one and its dE/dP 7 meV per GPa, though a soft crystal's error per GPa can be many times that."}, "notes": ["Its molecules, chains or layers are only weakly bound to one another, so the modulus, and any slope per GPa, is rough.", "The remaining notes are on the crystal's structure and ground state.", "The gap in r²SCAN+rVV10 is typically 20 to 30% too narrow, by our tests."], "values": {"gap_slope_with_pressure_meV_per_GPa": -58.1, "gap_slope_with_log_volume_eV": 1.07, "least_direct_gap_slope_with_log_volume_eV": 1.19, "hydrostatic_bulk_modulus_GPa": 18.5}, "structure": {"cell": {"a": 9.553, "b": 5.609, "c": 10.261, "beta": 93.64}, "sites": [["N", "2a", 0.1529, 0, 0.1881], ["N", "2a", 0.1657, 0.2466, 0.7243], ["H", "2a", 0.0917, 0.1445, 0.1633], ["H", "2a", 0.1365, 0.9768, 0.9835], ["H", "2a", 0.1741, 0.9395, 0.6111], ["H", "2a", 0.185, 0.2966, 0.8196], ["H", "2a", 0.2025, 0.8915, 0.7833], ["H", "2a", 0.2648, 0.5722, 0.7037], ["H", "2a", 0.2593, 0.2596, 0.3045], ["H", "2a", 0.3208, 0.9597, 0.3303], ["H", "2a", 0.3515, 0.2677, 0.4856], ["H", "2a", 0.3737, 0.8682, 0.9561], ["H", "2a", 0.3905, 0.7101, 0.1058], ["H", "2a", 0.455, 0.439, 0.5988], ["Zn", "2a", 0.0501, 0.7668, 0.3032], ["C", "2a", 0.1273, 0.6207, 0.0545], ["C", "2a", 0.1305, 0.5201, 0.5346], ["C", "2a", 0.1848, 0.8758, 0.0652], ["C", "2a", 0.2224, 0.0096, 0.7022], ["C", "2a", 0.2344, 0.4212, 0.641], ["C", "2a", 0.2817, 0.0907, 0.2578], ["C", "2a", 0.3444, 0.8674, 0.0568], ["C", "2a", 0.3679, 0.3139, 0.5882], ["O", "2a", 0.0026, 0.5201, 0.5547], ["O", "2a", 0.081, 0.5256, 0.1561], ["O", "2a", 0.1324, 0.5224, 0.9465], ["O", "2a", 0.1823, 0.6073, 0.4345], ["S", "2a", 0.41, 0.0499, 0.6846], ["S", "2a", 0.4102, 0.1345, 0.1374]], "relaxed_in": "r²SCAN+rVV10", "starting_structure": "a measured one from the Crystallography Open Database"}, "ground_state": {"method": "r²SCAN+rVV10", "program": "dft", "energy_above_hull_meV_per_atom": 191, "band_gap_eV": 4.33, "magnetic_order": "none"}, "notes_on_the_results": {"notes": ["With 2% less and more volume (steps of 0.02 in ln V), and the shape and atoms relaxed, the pressure changes by +0.41 and −0.33 GPa, which is a bulk modulus of 18.5 GPa. Each 1% of volume changes a by 0.60%, b by 0.34% and c by 0.05%, and the angles too.", "The r²SCAN+rVV10 gap changes by −23 meV when squeezed and by +20 meV when stretched, so dE/d ln V is 1.07 eV and dE/dP is −58.1 meV per GPa.", "The least direct gap changes by −25 meV when squeezed and by +22 meV when stretched, so its dE/d ln V is 1.19 eV and its dE/dP is −64.3 meV per GPa."]}, "run_times": {"this_property": ["r²SCAN+rVV10 relaxation in a fixed cell, 9 runs (58 atoms, 72 k-points): from 36 s (1 step) to 98 s (8 steps) on 16 vCPUs (AMD EPYC), summing to 11 min.", "r²SCAN+rVV10 single point with band energies, 3 runs (58 atoms): from 17 s (18 k-points, bands at 40 k-points) to 27 s (24 k-points, bands at 39 k-points) on 16 vCPUs (AMD EPYC), summing to 69 s.", "Together these used 3.3 vCPU-hours."]}}